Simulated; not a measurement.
{"material": "amorphous SiO₂/largely crystalline HfO₂ with an oxide layer of 50% B and 50% Ra", "family": "dipole layers between amorphous silica and largely crystalline hafnia", "design": {"dopant": "Ra", "codopant": "B", "share": 50}, "added_cations_1e14_per_cm2": {"B": 3.63, "Ra": 3.63}, "method": "Learned potentials made this structure. NEP89 quenched the two films, and PET-MAD relaxed them, and then, with every mass set to 25 u, melted the middle of the stack at 5000 K, held it at 3200 K for 4.5 ps, cooled it to 1400 K in 9 ps and then to 100 K, and relaxed it. r²SCAN at 500 eV (PAW, Γ point, dipole correction) then relaxed it for up to 12 steps, towards 0.12 eV/Å. Atoms tagged 0 stayed where the potentials put them, and those tagged 2 moved as one body. The undoped stacks' and crystalline oxides' values were calculated beforehand in the DFT code, with the same PAW files. A threshold shift is the vacuum step of a blank, which is the same stack with a layer of HfO₂, less this stack's.", "check_against_measurements": "This method missed its check: for six elements, differences between mean shifts were 0.32 V off, where 0.25 was allowed and predicting no change gives 0.44. That supports a large change's direction, and not its size. The other quantities are unchecked. No measured shift was compared for B. No measured shift was compared for Ra.", "limits": "There is no silicon channel, gate metal or fixed charge, and the layer was put at the interface by hand. The potentials have no explicit long-range electrostatics. PET-MAD's energies favour large dipoles more than r²SCAN's do, so it probably exaggerates differences between layers. The slab's free faces can set its gap. The melt's height is fixed by an assumed volume for each oxide, which the added thickness mostly repeats.", "note": "This is one small glass. Its step scatters from glass to glass by 0.6 to 1.2 V, depending on the layer, so only the mean of many is a prediction. A state's shares are as the DFT code divides it among the atoms, and another division would give other shares.", "zero_of_the_shifts": "The blank only adds HfO₂ to HfO₂, which should shift nothing, yet its vacuum step lies 0.26 ± 0.05 V from that of the stack with no layer, for an unknown cause. So the zero of these shifts is unsure by about that much, and those from the blank were mostly more negative than the measured ones.", "threshold_shift_of_all_cells_V": {"mean": -0.933, "standard_error": 0.08, "cells": 128, "mean_from_the_stack_with_no_layer": -0.669}, "r2SCAN": {"vacuum_step_hafnia_less_silica_eV": 0.489, "slab_gap_eV": 3.737, "highest_filled_state_shares": {"O": 0.95, "Si": 0.0, "Hf": 0.05, "Ra": 0.0, "B": 0.0}, "lowest_empty_state_shares": {"O": 0.73, "Si": 0.23, "Hf": 0.02, "Ra": 0.02, "B": 0.01}, "threshold_shift_V": -1.982, "largest_force_left_eV_per_angstrom": 0.617, "dopants": {"B": {"effective_coordination_number": 2.96, "oxygen_bond_angstrom": 1.376, "share_of_its_oxygens_on_Si": 0.0, "share_of_its_oxygens_on_Hf": 0.8}, "Ra": {"effective_coordination_number": 6.34, "oxygen_bond_angstrom": 2.782, "share_of_its_oxygens_on_Si": 0.04, "share_of_its_oxygens_on_Hf": 0.92}}, "Si_O_Si_bridges": 47, "oxygens_on_one_Si": 2, "O_O_bonds": 0}, "HSE06_on_that_structure": {"vacuum_step_hafnia_less_silica_eV": 0.439, "slab_gap_eV": 4.693}, "structure_from_the_learned_potentials": {"cell_angstrom": [10.5, 10.5, 29.0], "elements": "O Si Si O O Si Si O O Si O O Si O O O O O Si O O O O O O O O O Si O O Si O O O Si Si O O O Si O O O Si O O Si O O Si Si Si O Si O O O O Si O O Si Si Si O Si Si O O O O Hf Hf O Hf Hf O O O Hf Hf O O O O O O O O O O Hf O O O Hf Hf Hf O O O O O O Hf O Hf O O O O O O O O O Hf Hf Hf O O O Hf O O O Hf O O Hf Hf Hf O O Hf O O Hf O O Hf O Hf Ra O O O O O B O B B Ra O O Ra O Ra O B", "tags": "100010111110100100110000101010101110111100001000010111000110101000100110121112112212122212122221121221112221121211222221211111121211212222111122111111111111111111", "positions_angstrom": [[10.334, 0.049, 9.968], [2.773, 7.508, 5.99], [5.548, 6.995, 6.794], [3.584, 1.217, 7.735], [2.447, 2.391, 9.661], [3.217, 6.475, 8.501], [10.349, 5.109, 10.508], [2.755, 2.972, 12.146], [3.769, 0.122, 10.174], [4.335, 10.305, 11.665], [8.278, 2.537, 9.108], [2.497, 7.604, 7.59], [2.206, 1.661, 12.952], [8.548, 8.969, 5.832], [0.393, 4.509, 6.569], [0.081, 9.024, 12.174], [6.854, 7.806, 7.306], [10.115, 5.268, 8.932], [3.728, 1.456, 9.287], [4.267, 8.72, 11.752], [9.142, 8.653, 8.403], [6.147, 5.694, 6.033], [2.276, 0.732, 5.603], [8.913, 0.657, 7.37], [1.363, 4.604, 10.726], [10.33, 0.14, 5.225], [0.756, 1.09, 12.333], [8.212, 4.478, 7.276], [10.239, 0.026, 11.608], [4.796, 1.503, 5.453], [9.229, 4.092, 11.101], [2.027, 4.667, 6.523], [3.246, 6.864, 10.075], [6.883, 7.861, 15.346], [5.116, 2.212, 9.703], [0.05, 9.358, 8.823], [5.348, 3.811, 9.478], [3.346, 0.499, 12.751], [5.908, 0.16, 11.925], [2.021, 7.396, 12.17], [6.69, 4.342, 6.733], [7.545, 0.778, 5.109], [4.416, 7.71, 5.838], [2.776, 3.269, 6.113], [7.308, 0.671, 11.308], [5.593, 3.934, 7.876], [2.401, 5.958, 5.555], [9.656, 5.201, 7.384], [9.346, 6.672, 6.774], [7.392, 2.272, 11.554], [8.824, 0.057, 5.837], [2.639, 3.632, 10.681], [0.697, 7.781, 11.312], [0.859, 8.267, 9.767], [1.202, 10.078, 5.93], [2.55, 5.073, 8.011], [4.798, 6.534, 8.155], [10.197, 6.503, 11.33], [4.017, 4.408, 10.216], [6.364, 1.635, 5.866], [6.692, 4.362, 10.207], [6.475, 1.238, 7.448], [7.933, 3.346, 10.48], [3.366, 1.736, 6.22], [7.773, 1.135, 8.432], [0.888, 9.844, 7.521], [3.556, 7.283, 11.613], [8.456, 7.984, 7.098], [6.737, 3.186, 5.621], [4.512, 6.443, 12.619], [7.396, 0.229, 9.734], [1.851, 8.677, 5.337], [2.767, 5.331, 18.583], [4.488, 2.011, 23.465], [9.392, 7.31, 19.479], [9.275, 0.641, 18.187], [10.014, 5.68, 18.457], [2.737, 0.863, 23.889], [5.08, 3.194, 14.748], [2.062, 2.176, 14.468], [2.735, 9.928, 22.362], [6.24, 9.927, 22.36], [9.849, 4.482, 20.273], [4.488, 3.264, 21.883], [4.022, 6.814, 18.718], [6.24, 8.554, 23.83], [9.738, 8.553, 23.841], [7.999, 8.516, 21.879], [6.185, 9.818, 20.292], [2.736, 6.115, 23.89], [0.377, 9.561, 18.023], [4.488, 0.539, 22.074], [9.735, 4.673, 22.366], [7.987, 5.792, 22.07], [6.239, 0.862, 23.888], [2.666, 9.276, 19.963], [8.164, 3.266, 19.746], [4.487, 7.262, 23.462], [6.148, 9.399, 16.496], [0.98, 8.516, 21.879], [7.99, 3.266, 21.882], [9.61, 9.802, 20.198], [2.344, 7.251, 15.396], [7.553, 1.648, 18.74], [0.987, 0.543, 22.073], [2.734, 4.675, 22.368], [4.486, 5.789, 22.076], [1.031, 2.955, 19.814], [6.413, 4.199, 20.066], [6.239, 3.304, 23.836], [3.95, 4.087, 17.55], [7.99, 0.542, 22.07], [3.471, 1.538, 16.847], [4.443, 8.454, 15.313], [0.986, 3.264, 21.886], [2.733, 8.555, 23.83], [6.238, 6.114, 23.889], [7.99, 2.009, 23.464], [6.238, 4.676, 22.365], [3.425, 3.155, 15.765], [4.489, 8.514, 21.879], [1.302, 6.793, 18.767], [4.843, 9.513, 17.964], [7.845, 8.642, 19.751], [4.219, 5.801, 15.489], [2.263, 1.475, 19.381], [2.38, 9.453, 16.158], [7.989, 7.262, 23.461], [0.475, 1.486, 17.247], [9.733, 3.301, 23.84], [0.74, 8.505, 19.698], [2.052, 0.405, 17.637], [0.984, 7.262, 23.463], [2.648, 4.38, 20.261], [9.734, 6.11, 23.891], [9.738, 9.924, 22.364], [9.737, 0.858, 23.891], [0.985, 5.79, 22.075], [4.618, 8.459, 19.662], [9.788, 6.168, 16.574], [7.852, 9.425, 17.795], [5.51, 6.73, 14.346], [2.737, 3.304, 23.841], [0.987, 2.009, 23.468], [4.922, 1.899, 19.421], [6.374, 0.694, 15.735], [6.618, 5.021, 14.542], [6.401, 7.353, 19.492], [8.548, 4.282, 18.044], [9.851, 1.914, 19.693], [3.098, 8.454, 15.639], [8.674, 0.164, 12.059], [2.852, 5.968, 15.43], [7.437, 1.544, 15.759], [6.309, 5.54, 17.686], [1.009, 4.199, 18.168], [2.104, 4.851, 15.525], [10.094, 3.559, 15.602], [8.654, 1.169, 16.229], [10.136, 8.344, 15.452], [7.368, 2.87, 15.251], [6.332, 3.698, 14.792]]}, "structure_after_r2SCAN": {"cell_angstrom": [10.5, 10.5, 29.0], "elements": "O Si Si O O Si Si O O Si O O Si O O O O O Si O O O O O O O O O Si O O Si O O O Si Si O O O Si O O O Si O O Si O O Si Si Si O Si O O O O Si O O Si Si Si O Si Si O O O O Hf Hf O Hf Hf O O O Hf Hf O O O O O O O O O O Hf O O O Hf Hf Hf O O O O O O Hf O Hf O O O O O O O O O Hf Hf Hf O O O Hf O O O Hf O O Hf Hf Hf O O Hf O O Hf O O Hf O Hf Ra O O O O O B O B B Ra O O Ra O Ra O B", "tags": "100010111110100100110000101010101110111100001000010111000110101000100110121112112212122212122221121221112221121211222221211111121211212222111122111111111111111111", "positions_angstrom": [[10.217, 0.039, 9.89], [2.773, 7.508, 5.99], [5.548, 6.995, 6.794], [3.584, 1.217, 7.735], [2.487, 2.151, 9.794], [3.217, 6.475, 8.501], [10.36, 5.035, 10.494], [2.685, 2.848, 12.236], [3.934, -0.116, 10.014], [4.332, 10.082, 11.573], [8.264, 2.533, 9.103], [2.497, 7.604, 7.59], [2.073, 1.426, 12.805], [8.548, 8.969, 5.832], [0.393, 4.509, 6.569], [-0.014, 8.973, 12.076], [6.854, 7.806, 7.306], [10.115, 5.268, 8.932], [3.787, 1.31, 9.298], [4.398, 8.49, 11.719], [9.142, 8.653, 8.403], [6.147, 5.694, 6.033], [2.276, 0.732, 5.603], [8.913, 0.657, 7.37], [1.324, 4.407, 10.689], [10.33, 0.14, 5.225], [0.632, 1.072, 12.08], [8.212, 4.478, 7.276], [10.118, -0.047, 11.523], [4.796, 1.503, 5.453], [9.178, 4.085, 11.068], [2.027, 4.667, 6.523], [3.172, 6.764, 10.064], [6.368, 6.645, 15.289], [5.145, 2.13, 9.683], [0.05, 9.358, 8.823], [5.314, 3.738, 9.475], [3.177, 0.263, 12.476], [5.84, 0.108, 11.9], [2.028, 7.444, 12.147], [6.69, 4.342, 6.733], [7.545, 0.778, 5.109], [4.416, 7.71, 5.838], [2.776, 3.269, 6.113], [7.231, 0.628, 11.288], [5.593, 3.934, 7.876], [2.401, 5.958, 5.555], [9.656, 5.201, 7.384], [9.346, 6.672, 6.774], [7.354, 2.227, 11.539], [8.824, 0.057, 5.837], [2.618, 3.461, 10.743], [0.707, 7.77, 11.28], [0.884, 8.274, 9.735], [1.202, 10.078, 5.93], [2.55, 5.073, 8.011], [4.798, 6.534, 8.155], [10.276, 6.437, 11.293], [3.954, 4.262, 10.201], [6.364, 1.635, 5.866], [6.639, 4.319, 10.212], [6.475, 1.238, 7.448], [7.89, 3.316, 10.486], [3.366, 1.736, 6.22], [7.773, 1.135, 8.432], [0.888, 9.844, 7.521], [3.533, 7.131, 11.608], [8.456, 7.984, 7.098], [6.737, 3.186, 5.621], [4.316, 6.016, 12.448], [7.347, 0.22, 9.702], [1.851, 8.677, 5.337], [2.119, 3.95, 18.355], [3.835, 0.533, 23.299], [8.698, 5.93, 19.216], [8.631, -0.697, 17.934], [9.372, 4.26, 18.3], [2.084, -0.616, 23.723], [4.599, 2.0, 14.697], [1.695, 1.619, 14.328], [2.082, 8.45, 22.196], [5.588, 8.449, 22.194], [9.201, 3.046, 20.116], [3.835, 1.786, 21.717], [3.334, 5.496, 18.442], [5.587, 7.076, 23.664], [9.085, 7.075, 23.675], [7.346, 7.038, 21.713], [5.537, 8.428, 20.126], [2.083, 4.637, 23.724], [-0.174, 8.214, 17.87], [3.835, -0.939, 21.908], [9.082, 3.195, 22.2], [7.334, 4.314, 21.904], [5.586, -0.616, 23.722], [2.022, 7.852, 19.874], [7.517, 1.843, 19.56], [3.834, 5.783, 23.296], [5.545, 8.206, 16.378], [0.327, 7.037, 21.713], [7.337, 1.788, 21.716], [8.975, 8.371, 20.048], [1.835, 6.03, 15.209], [6.913, 0.239, 18.51], [0.334, -0.936, 21.907], [2.082, 3.197, 22.202], [3.834, 4.311, 21.91], [0.407, 1.566, 19.662], [5.808, 2.785, 19.943], [5.586, 1.825, 23.67], [3.591, 2.712, 17.638], [7.337, -0.936, 21.904], [2.857, 0.26, 16.625], [3.911, 7.254, 15.148], [0.334, 1.786, 21.72], [2.081, 7.076, 23.664], [5.585, 4.636, 23.723], [7.337, 0.531, 23.298], [5.585, 3.198, 22.199], [3.039, 2.009, 15.854], [3.836, 7.036, 21.713], [0.642, 5.377, 18.695], [4.202, 8.224, 17.801], [7.202, 7.279, 19.598], [3.738, 4.564, 15.277], [1.602, 0.082, 19.147], [1.787, 8.262, 15.813], [7.336, 5.783, 23.295], [-0.149, 0.092, 16.922], [9.08, 1.823, 23.674], [0.106, 7.112, 19.545], [1.424, -0.902, 17.388], [0.331, 5.784, 23.297], [1.99, 2.986, 20.071], [9.082, 4.632, 23.725], [9.085, 8.445, 22.198], [9.085, -0.62, 23.725], [0.332, 4.312, 21.909], [3.968, 7.081, 19.48], [9.204, 4.765, 16.426], [7.245, 8.112, 17.622], [5.085, 5.579, 14.242], [2.085, 1.826, 23.675], [0.334, 0.53, 23.302], [4.256, 0.52, 19.335], [5.765, -0.544, 15.481], [6.112, 3.791, 14.241], [5.733, 6.004, 19.366], [7.914, 2.862, 17.878], [9.238, 0.504, 19.43], [2.55, 7.253, 15.396], [8.579, 0.09, 12.017], [2.409, 4.817, 15.512], [6.862, 0.268, 15.446], [5.73, 4.245, 17.57], [0.356, 2.767, 18.022], [1.712, 3.801, 16.112], [9.576, 2.238, 15.462], [8.045, -0.139, 15.967], [9.532, 7.036, 15.54], [6.892, 1.565, 14.841], [5.856, 2.469, 14.547]]}, "run_times": ["melt and quench of 2 cells with the learned potential PET-MAD, 64 runs (162 atoms): 3,363 to 5,382 s each on 4 vCPUs (AMD EPYC).", "r²SCAN relaxation, 128 runs (162 atoms): 277 to 1,927 s each on 16 vCPUs (AMD EPYC, Intel Xeon).", "HSE06 single point, 4 runs (162 atoms): 402 to 919 s each on 16 vCPUs (AMD EPYC, Intel Xeon)."]}